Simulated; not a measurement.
{"formula": "Pd3Au4Zn2", "space_group": "Immm", "property": "optical response and colour of a metal", "method": {"name": "r²SCAN", "program": "dft", "known_error": "In our tests on 21 metals, its reflectance near 633 nm missed the measured one by 4 percentage points in the median, but by 19 to 28 in copper, TiN and AuAl₂, and in an earlier test by 38 in VN."}, "notes": ["The spectrum is that of independent particles, without local fields or spin–orbit coupling. The free electrons' damping isn't calculated, but taken as 0.1 eV. The transitions between bands are smeared by 0.1 eV, and their lifetimes, which would smooth peaks and dips, are left out.", "A reflectance is a flat surface's at normal incidence, and the colour is that of its mirror reflection in daylight. They and ε are means over polarisations. The film is free-standing and has that mean ε, and the sunlight is AM1.5G. The sphere is far smaller than the wavelength, and a value for a range is a mean over photon energy.", "r²SCAN puts the filled d bands of Au too high, so any transitions from them begin too low, in a true metal by some tenths of an eV.", "The lowest plasmon is taken as the first energy at which ε₁ rises through zero with an ε₂ under 2, or under 5 if that zero is sharp."], "values": {"unscreened_plasma_energy_of_free_electrons_eV": 6.57, "least_unscreened_plasma_energy_over_polarisations_eV": 6.22, "polarisation_of_plasmon_and_onset": "along a", "lowest_plasmon_eV": null, "interband_onset_eV": null, "reflectance_percent": {"450 nm": 53, "550 nm": 59, "633 nm": 64, "650 nm": 65}, "permittivity_at_633_nm": {"ε1": -9.2, "ε2": 14}, "interband_ε2": {"0.5 eV": 54, "0.75 eV": 28, "1 eV": 20, "1.25 eV": 17, "1.5 eV": 16, "2 eV": 13, "3 eV": 9.0, "5 eV": 5.2}, "plasmonic_quality_−ε1/ε2_at_633_nm": 0.64, "colour_CIELAB": {"L*": 81, "a*": 1, "b*": 6, "C*": 6}, "sunlight_absorbed_by_an_opaque_piece_percent": 32, "daylight_through_a_10_nm_film_percent": 31, "width_of_hyperbolic_range_eV": 0.0, "absorption_of_a_small_sphere_in_water_um2_per_um3": {"400 to 700 nm": 22, "700 to 1350 nm": 5.1}, "mean_interband_ε2_from_800_to_2500_nm": 23}, "structure": {"cell": {"a": 2.835, "b": 7.679, "c": 13.325}, "sites": [["Pd", "2a", 0, 0, 0], ["Pd", "4j", 0.5, 0, 0.3691], ["Au", "8l", 0, 0.3245, 0.3306], ["Zn", "4h", 0, 0.1789, 0.5]], "relaxed_in": "r²SCAN", "starting_structure": "a calculated one from the Alexandria database"}, "ground_state": {"method": "r²SCAN", "program": "dft", "energy_above_hull_meV_per_atom": 90, "magnetic_order": "none"}, "notes_on_the_results": {"notes": ["The free electrons' plasma energy is 6.57 eV (7.0 along a, 6.2 along b and 6.5 along c). The plasmon is given for light polarised along a, where the crystal conducts best. That polarisation's ε₁ first rises through zero at 5.52 eV, but with an ε₂ of 4.4 that is too damped to count as a plasmon. With such a loss a zero counts only if its width is under a fifth of its energy, and this one's width is 4.89 eV. That polarisation has no plasmon up to 24 eV.", "For light polarised along a, the ε₂ of the transitions between bands is already over 1 at 0.3 eV, the lowest energy that is looked at, so no onset is given.", "At 633 nm, depending on the polarisation, it reflects 62% along a, 63% along b and 67% along c, a contrast of 4 points by the unrounded values.", "The absorption of a small sphere of it in water has no strong, clear peak between 0.5 and 5 eV, but rises to 80 μm² per μm³ by 5 eV. The sphere's plasmon needs ε₁ near −3.5 and a small ε₂.", "From 5.52 eV to 6.79 eV, ε₁ is negative for one polarisation and positive for another, and that is the widest of several such stretches. But to count as hyperbolic it has to be larger in size than ε₂ in both, and no such range is 0.05 eV wide. Within that stretch it comes nearest at 5.74 eV, where ε is 0.45 + 4.5i along a, −0.41 + 4.1i along b and −0.34 + 4.8i along c."]}, "run_times": {"this_property": ["r²SCAN single point with independent-particle optics (9 atoms, 480 k-points, 240-point k-mesh for the optics, 139 bands, k·p interpolation between the k-points): 4.5 min on 4 vCPUs (Intel Xeon)."]}}